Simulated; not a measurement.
{"formula": "CrSnMoO6", "space_group": "P4_2nm", "property": "relaxed structure and formation energy", "method": {"name": "r²SCAN+U (U = 1 eV on Cr and 2.7 eV on Mo)", "program": "dft", "known_error": "On oxides and halides with a U in our tests, it missed measured formation enthalpies by 0.03 eV per atom and volumes by 1% on average. Its competing phases and elements may have used any of our builds. Put on one zero, their energies agreed within 0.13 meV per atom in nine of ten, but about one magnetic run in fifty ended in another state."}, "notes": ["A learned potential took the relaxation's first steps, and DFT finished it. No distortion of lower symmetry was looked for, except any that an order of spins or orbitals brings, so the crystal may be unstable against one.", "The values with spin–orbit coupling rest on a further run, with no atom moved and the spins started along c. All the others leave it out.", "The hull is built from a list of measured and predicted phases of these elements, in the same method. Most of those were relaxed by a learned potential and then loosely by DFT, which in a few left the potential's cell as it was.", "The energies of the metals with a U, and of O₂, F₂ and Cl₂, each have a shift that is fitted to measured formation enthalpies.", "A label such as O1 counts that element's sites, in the structure's order.", "Our list of phases has no other structure of this formula, so none was compared.", "The gap in r²SCAN+U may be too narrow, but a U on Mo or W can also open a gap in a crystal that is really a metal.", "r²SCAN+U can choose the wrong magnetic order, or give one to a crystal that really has none."], "caution": "Some of these results are doubtful; see the notes after them.", "values": {"formation_energy_eV_per_atom": -2.081, "energy_above_hull_meV_per_atom": 15, "band_gap_eV": 1.45, "gap_is_direct": false, "least_direct_gap_eV": 1.47, "density_g_per_cm3": 6.03, "volume_Å3_per_atom": 11.09, "magnetic_order": "ferromagnetic", "kind_of_order_is_decided_in_this_method": true, "net_moment_μB_per_formula_unit": 4.0, "formation_energy_with_spin_orbit_eV_per_atom": -2.078, "band_gap_with_spin_orbit_eV": 1.44, "dimensions_of_bonding": 3, "is_polar": true, "nearest_neighbours_Å": {"Mo–O": 1.94, "Cr–O": 1.98, "Sn–O": 2.04}, "neighbours": {"Cr": "6 O (4 at 1.98 and 2 at 2.02 Å) [CrO₆ octahedron, angles 76 to 101°]", "Sn": "6 O (2 at 2.04, 2 at 2.06 and 2 at 2.07 Å) [SnO₆ octahedron, angles 78 to 102°]", "Mo": "6 O (2 at 1.94 and 4 at 1.99 Å) [MoO₆ octahedron, angles 76 to 101°]", "O1": "1 Cr at 1.98 Å, 1 Mo at 1.99 Å and 1 Sn at 2.04 Å", "O2": "1 Cr at 1.98 Å, 1 Mo at 1.99 Å and 1 Sn at 2.06 Å", "O3": "1 Mo at 1.94 Å, 1 Cr at 2.02 Å and 1 Sn at 2.07 Å"}, "shortest_distances_of_other_pairs_Å": {"Sn–Mo": 3.12, "Cr–Sn": 3.12, "Cr–Mo": 3.12}, "lowest_mixture_of_other_formulas": [{"formula": "CrMoO4", "space_group": "Cmmm", "share_of_atoms": 0.667, "formation_energy_eV_per_atom": -2.16, "structure_is_from": "the Materials Project"}, {"formula": "SnO2", "space_group": "P4_2/mnm", "share_of_atoms": 0.333, "formation_energy_eV_per_atom": -1.968, "structure_is_from": "the Materials Project"}], "energy_above_that_mixture_meV_per_atom": 15}, "structure": {"cell": {"a": 4.62, "c": 9.352}, "sites": [["Cr", "2a", 0, 0, 0], ["Sn", "2a", 0, 0, 0.3334], ["Mo", "2a", 0, 0, 0.6665], ["O", "4c", 0.1878, 0.1878, 0.8334], ["O", "4c", 0.1976, 0.1976, 0.5047], ["O", "4c", 0.2024, 0.2024, 0.1626]], "relaxed_in": "r²SCAN+U (U = 1 eV on Cr and 2.7 eV on Mo)", "before_relaxation": {"source": "a calculated one from the Alexandria database", "space_group": "P4_2nm", "cell": {"a": 4.697, "c": 9.498}, "sites": [["Cr", "2a", 0, 0, 0], ["Sn", "2a", 0, 0, 0.3334], ["Mo", "2a", 0, 0, 0.6666], ["O", "4c", 0.188, 0.188, 0.8327], ["O", "4c", 0.1966, 0.1966, 0.5047], ["O", "4c", 0.2017, 0.2017, 0.1632]]}}, "notes_on_the_results": {"notes": ["Through its 6 O, Cr shares edges with 1 Sn and 1 Mo, and corners with 4 Sn and 4 Mo. Through its 6 O, Sn shares edges with 1 Cr and 1 Mo, and corners with 4 Cr and 4 Mo. Through its 6 O, Mo shares edges with 1 Cr and 1 Sn, and corners with 4 Cr and 4 Sn.", "The formation energy is relative to Cr's fitted energy, grey Sn, Mo's fitted energy and O₂'s fitted energy.", "The gap depends on the magnetic order: on the k-points of the final runs in r²SCAN+U, an order with opposed spins at +1.6 meV per Cr or Mo atom has a gap about 0.4 eV wider than the given order's.", "Occupations of the d shells' natural orbitals, out of 1 for each spin, with U = 1 eV on Cr and 2.7 eV on Mo: Cr, majority 0.98, 0.97, 0.96, 0.32, 0.29 and minority 0.23 × 2, 0.09 × 2, 0.06; Mo, majority 0.97, 0.40, 0.38 × 2, 0.36 and minority 0.37 × 2, 0.27, 0.26, 0.14.", "The electrons with a U may settle in several states, and this is the lowest that a search found in this cell.", "The band gap is indirect, from a point near k = (0.5, 0.31, 0.5) to a point near k = (0.43, 0.43, 0). Both edges of the gap belong to the majority spin. The least direct gap within one spin lies at a point near k = (0.5, 0.31, 0.5). Here k is in the reciprocal axes of the conventional cell."]}, "run_times": {"relaxation_and_ground_state": ["The learned potential PET-OMat, first guess at the structure, which DFT may not use (18 atoms): 11 s on 4 vCPUs (AMD EPYC).", "r²SCAN+U single point, 16 runs: from 11 s (18 atoms, 75 k-points, light settings) to 45 s (18 atoms, 200 k-points, spin-polarised) on 4 vCPUs (AMD EPYC), summing to 6.3 min.", "r²SCAN+U single point, 8 runs (36 atoms, spin-polarised): from 13 s (32 k-points, light settings) to 40 s (100 k-points) on 16 vCPUs (AMD EPYC), summing to 2.8 min.", "r²SCAN+U search for the lowest filling of the orbitals, 2 runs (18 atoms, 16 k-points, spin-polarised, light settings): 10 to 36 s each on 4 vCPUs (AMD EPYC).", "r²SCAN+U relaxation, 3 runs (spin-polarised): from 16 s (18 atoms, 75 k-points, 6 steps) to 27 s (36 atoms, 36 k-points, 4 steps) on 16 vCPUs (AMD EPYC), summing to 62 s.", "r²SCAN+U single point with band energies, 3 runs (18 atoms, 200 k-points, spin-polarised): from 17 s (bands at 6 k-points) to 27 s (bands at 61 k-points) on 16 vCPUs (AMD EPYC), summing to 63 s.", "r²SCAN+U single point with band energies (18 atoms, 36 k-points, bands at 20 k-points, spin-polarised): 28 s on 4 vCPUs (AMD EPYC).", "r²SCAN+U+SOC single point with band energies (18 atoms, 36 k-points, bands at 20 k-points): 49 s on 16 vCPUs (AMD EPYC).", "Together these used 2.0 vCPU-hours."]}}